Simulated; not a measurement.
{"fragment": "Al(CH3)2", "formula": "AlC2H6", "face": "Ni(111)", "about": "Part of a network of reactions for the thermal atomic layer deposition of Ni on itself. The slab was cut from the crystal at rev-vdW-DF2's lattice (a = 3.497 Å), and is 6.1 Å thick, with its lowest 50% of atoms held. It's a magnet in rev-vdW-DF2, with up to 0.7 μB on an atom, and the learned potentials that proposed its structures take no spin. In rev-vdW-DF2's tests of this slab with Cl, CO and an adatom, a finer k-mesh than the energies' moved an energy of adsorption by up to 0.01 eV (0.8%), a wider cell (where the site was the same) by 0.007 eV (0.4%), and more held layers by 0.01 eV (0.6%), where the percentages are of those energies' mean size. r²SCAN+rVV10 makes the clean slab a stronger magnet than rev-vdW-DF2 does (0.81 μB an atom against 0.65), and can stand apart on it: counted from CH₄ and H₂, it puts a C atom 0.48 eV higher, against at most 0.13 on the pure metals without spin.", "method": "Plane-wave PAW DFT. rev-vdW-DF2 made the structures and vibrations, from starts that learned potentials proposed, and r²SCAN+rVV10, optB88-vdW and RPBE are single points on those structures. optB88-vdW is close kin to rev-vdW-DF2, so their agreement shows little, and RPBE has no dispersion, so it binds large fragments too weakly. A star marks what is adsorbed. Each fragment is alone in its cell on a clean face, where a film that grows is crowded and rough. Energies are electronic, with no zero-point energy unless they say so. The slab is Ni64, with its lowest 32 atoms held, in a cell of 0.85 nm² by 22.5 Å, with a dipole correction. Its k-mesh is 2×2 shifted for structures and 3×3 shifted for energies, which are extrapolated from a Gaussian smearing of 0.2 eV. Each energy had a search for lower electronic states. rev-vdW-DF2's also tested for a magnet, and the other methods have spin only where it found one. Free molecules and solids were relaxed in rev-vdW-DF2 too, in cells and meshes of their own, and each method has one cutoff for them and the slab. Atoms count as bonded within 1.22 times the sum of their covalent radii plus 0.1 Å, and hollows of different stacking aren't told apart. Wavenumbers are with the slab held still, so by the reduced mass the stretch of a bond to one of its atoms is too low, by up to about half where that atom is much the lighter.", "search": "The learned potential PET-MAD relaxed 112 starts, which were made by docking it at random sites. It then tried 64 changes to the lowest. Another learned potential relaxed 144 more starts. DFT relaxed 5 of the proposed structures.", "known_errors": ["Against 9 binding energies of H, O and small molecules on Ru, Rh and Ir, derived from measurements, the mean absolute error was 0.33 eV (29% of the mean size) in rev-vdW-DF2, 0.49 (43%) in r²SCAN+rVV10, 0.33 (29%) in optB88-vdW and 0.29 (25%) in RPBE. In rev-vdW-DF2, all of them were too strong. RPBE's error is mostly that of NH₃ and two alkanes, which it binds too weakly or not at all. In rev-vdW-DF2, 7 differences between them of over 0.2 eV (0.61 on average) were 25% off, and 100% had the right sign. So rev-vdW-DF2 missed our pass mark (0.2 eV and 25%, with differences under 50% off and 85% right in sign). Trends between faces are barely tested. No measured case had a halogen, a precursor or a large ligand, or was on Mo or a compound.", "In all 26 whole reactions that were checked against tabulated enthalpies (of metal halides, carbonyls and RuO₄), all four methods put the way from the gaseous precursor to the film too far uphill, by a mean 1.6 to 1.9 eV a molecule (47% to 57% of the mean size). Their spread doesn't show this error, and how it's shared among the steps is unknown.", "A random 75 early fragments were searched again, about three times as hard and from another seed. In rev-vdW-DF2 that found a state over 0.1 eV lower (3% of a mean formation energy) in 6 of them, by at most 0.8 eV. The larger ones among them had had about 50 to 65 starts on PET-MAD, where later ones have 112."], "first_starts_that_became_something_else_on_PET-MAD": {"Al(CH3)* + CH3*": 66}, "formation_energy_eV": {"reaction": "Al(solid) + 2 CH4(g) → Al(CH3)2* + H2(g)", "rev-vdW-DF2": -0.2, "r²SCAN+rVV10": -0.11, "optB88-vdW": -0.34, "RPBE": 0.68, "range": "1.02 eV, 307% of their mean size (0.23 eV without RPBE)", "signs": "differ, but only by RPBE's"}, "in_rev-vdW-DF2": {"bonded": "Al to 3 Ni; C to 1 Ni", "bonds_to_the_slab_Å": {"Al1–Ni(s)": [2.35, 2.36, 2.41], "C6–Ni(s)": [2.08]}, "own_bonds_Å": {"Al1–C2": 1.96, "C2–H3": 1.1, "C2–H4": 1.1, "C2–H5": 1.1, "Al1–C6": 2.21, "C6–H7": 1.11, "C6–H8": 1.1, "C6–H9": 1.11}, "bader_charge_e": 0.87, "bader_charges_e": {"Al1": 2.01, "C2": -0.72, "H3": 0.01, "H4": 0.01, "H5": 0.01, "C6": -0.53, "H7": 0.02, "H8": 0.05, "H9": 0.01}, "work_function_eV": {"clean": 5.33, "with_it": 4.68}, "d_band_centre_of_the_bonded_atoms_when_clean_eV": -1.46, "moment_of_the_cell_μB": {"clean": 41.45, "with_it": 40.37}, "largest_move_of_a_slab_atom_Å": 0.26, "wavenumbers_cm-1": "65 72 80 97 135 138 173 196 272 389 489 623 642 664 674 1160 1169 1360 1381 1392 1405 2874 2920 2936 2961 3009 3025", "structure_Å": "Al1 0.00 0.00 1.91; C2 0.01 -0.77 3.71; H3 0.91 -0.46 4.26; H4 -0.87 -0.46 4.28; H5 0.01 -1.87 3.64; C6 -0.01 2.17 2.29; H7 0.90 2.00 2.90; H8 -0.02 3.27 2.13; H9 -0.91 1.98 2.91; Ni(s) -1.28 -0.42 -0.03; Ni(s) 1.27 -0.42 -0.03; Ni(s) -0.01 1.76 0.26"}, "doubts": ["Some of these results are doubtful; see the notes after them."], "notes_on_the_results": {"doubts": ["In DFT 1 of its 5 starts didn't stay whole, and the lowest of those became Al(CH3)* + CH3*, so this minimum may be a high and short-lived one, whose energy is no guide to how strongly the face binds it."]}, "run_times": ["a search for a fragment's poses with the learned potential PET-MAD (73 atoms): 630 s on 16 vCPUs (AMD EPYC).", "relaxations with a learned potential, and not DFT (73 atoms): 28 s on one shared H100.", "rev-vdW-DF2 relaxation of a slab, 6 runs (64 to 73 atoms): 78 to 979 s each on 16 vCPUs (AMD EPYC, Intel Xeon).", "rev-vdW-DF2 single point on a slab, with a search for lower electronic states, 3 runs (64 to 73 atoms): 145 to 591 s each on 16 vCPUs (AMD EPYC, Intel Xeon).", "r²SCAN+rVV10 single point on a slab, with a search for lower electronic states, 2 runs (64 to 73 atoms): 550 to 2,135 s each on 16 vCPUs (Intel Xeon).", "optB88-vdW single point on a slab, with a search for lower electronic states, 2 runs (64 to 73 atoms): 158 to 252 s each on 16 vCPUs (AMD EPYC, Intel Xeon).", "RPBE single point on a slab, with a search for lower electronic states, 2 runs (64 to 73 atoms): 271 to 316 s each on 16 vCPUs (AMD EPYC, Intel Xeon).", "rev-vdW-DF2 force constants of an adsorbate by finite differences in the DFT code, 2 runs (73 atoms): 680 to 1,005 s each on 16 vCPUs (AMD EPYC, Intel Xeon)."]}